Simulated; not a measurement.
{"formula": "BiPtSbO6", "space_group": "P-31c", "property": "spin–orbit splittings at the band edges", "method": {"name": "r²SCAN with spin–orbit coupling", "program": "dft", "known_error": "In our tests on 11 semiconductors with no atom heavier than tellurium, r²SCAN's split-off energies were typically 5% under the measured ones (in Carrier and Wei, arXiv:cond-mat/0403409), while its gaps are usually too narrow, and its spin splittings have had only one test against measurement (Sakano et al., arXiv:1205.3005)."}, "notes": ["The bands, and so the gap, were made self-consistent with spin–orbit coupling, with no atom moved.", "The crystal has an inversion, which with time reversal keeps every level twofold, so no band's spins are split.", "Coordinates of k are in the reciprocal axes of the conventional cell.", "The remaining notes are on the crystal's structure and ground state.", "In our tests on compounds of Rh, Ir, Pd, Pt or Au with oxygen or a halogen, the gap in r²SCAN was typically 30 to 50% narrower than HSE06's, which may itself be too wide.", "With spin–orbit coupling a gap in r²SCAN is usually too narrow, so it needn't be nearer the real one than the gap without."], "structure": {"cell": {"a": 5.282, "c": 9.945}, "sites": [["Bi", "2b", 0, 0, 0], ["Pt", "2c", "1/3", "2/3", 0.25], ["Sb", "2d", "2/3", "1/3", 0.25], ["O", "12i", 0.0019, 0.3643, 0.6407]], "relaxed_in": "r²SCAN", "starting_structure": "a calculated one from the Alexandria database"}, "values": {"r²SCAN_gap_without_the_coupling_eV": 1.82, "r²SCAN_gap_with_the_coupling_eV": 1.65, "valence_top_at": "near k = (0.67, −0.33, 0.25)", "conduction_bottom_at": "M", "valence_spin_splitting_meV": 0, "valence_spin_splitting_coefficient_α_eV_Å": 0, "conduction_spin_splitting_meV": 0, "conduction_spin_splitting_coefficient_α_eV_Å": 0}, "ground_state": {"method": "r²SCAN", "program": "dft", "energy_above_hull_meV_per_atom": 7, "magnetic_order": "none"}, "notes_on_the_results": {"notes": ["Without the coupling, neither edge is a threefold level that lies clear of the other bands, so no split-off energy is given."]}, "run_times": {"this_property": ["r²SCAN+SOC single point with band energies (18 atoms, 48 k-points, with a search for the band edges over many further k-points): 16 s on 16 vCPUs (AMD EPYC)."]}}